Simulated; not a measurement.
{"formula": "AgSiBO4", "space_group": "I-4", "property": "lattice thermal conductivity", "of": {"temperature_K": 600}, "method": {"name": "the phonons' Boltzmann equation with three-phonon, four-phonon and isotope scattering, and wave-like tunnelling between branches, on forces from r²SCAN", "program": "The DFT code, phono3py 4.13 and FourPhonon 1.3, with our own scripts for the force constants", "known_error": "In our test of r²SCAN near 300 K on 44 crystals that are bonded in three dimensions, it lay typically 13% above single crystals' measured values and 50% above polycrystals', and one in ten was off by a factor of 2."}, "notes": ["The crystal is taken as perfectly ordered, and any mixing of its elements on one kind of site, as in a solid solution, would usually lower the conductivity, and greatly if their masses differ widely.", "The conductivity is a mean over directions, for the perfect lattice as it is at 0 K, whether or not that survives to this temperature.", "The force constants were fitted to the forces in 206 randomly displaced supercells, with Born charges found by perturbation theory with r²SCAN.", "The strongest bonds set the cubic forces' share, which says little of a loosely held atom.", "The carriers' medians are weighted by the heat that each mode carries, and that of the free path needn't be the product of the other two. These medians follow whichever modes still carry the heat, so more scattering can raise them.", "Branches are counted from the lowest at each wavevector.", "The phonons' mesh has 1,694 wavevectors, and a listed mode's share of the heat is that of all its equivalent wavevectors together. The modes nearest Γ also stand for the longer waves that the mesh misses, so their shares, and those of the lowest frequencies, depend on the mesh. The four-phonon rates are sampled at random, so the lifetime and share of a mode that is scattered mostly that way can be far off.", "Tunnelling between branches is in the conductivity, and is left out of the shares of the heat and of the medians.", "Wavevectors q are in the reciprocal axes of the conventional cell.", "The remaining notes are on the crystal's structure and ground state.", "r²SCAN puts Cu's and Ag's filled d levels too high, so such a compound's gap is typically 0.8 to 1.5 eV too narrow, and can close."], "structure": {"cell": {"a": 4.757, "c": 6.935}, "sites": [["Ag", "2a", 0, 0, 0], ["Si", "2b", 0, 0, 0.5], ["B", "2c", 0, 0.5, 0.25], ["O", "8g", 0.1022, 0.2649, 0.3692]], "relaxed_in": "r²SCAN", "starting_structure": "a calculated one from the Alexandria database"}, "values": {"conductivity_W_per_m_K": 4.1, "conductivity_by_axis_W_per_m_K": {"a": 4.4, "b": 4.4, "c": 3.5}, "isotopically_pure_conductivity_W_per_m_K": 4.1, "conductivity_in_100_nm_grains_W_per_m_K": 3.5, "conductivity_by_axis_within_one_100_nm_grain_W_per_m_K": {"a": 3.7, "b": 3.7, "c": 3.1}, "frequency_below_which_heat_is_carried_in_100_nm_grains_cm-1": {"50%": 171, "90%": 467}, "percent_of_heat_by_the_lowest_three_branches_in_100_nm_grains": 39, "lattice_thermal_diffusivity_mm2_per_s": 1.3, "isochoric_heat_capacity_MJ_per_m3_K": 3.14, "heat_carriers": {"median_free_path_nm": 2.7, "median_speed_km_per_s": 3.2, "median_lifetime_ps": 0.9, "percent_of_heat_capacity_that_carries_half_the_heat": 5.0}, "frequency_below_which_heat_is_carried_cm-1": {"50%": 130, "90%": 425}, "percent_of_heat_by_frequency_cm-1": {"0 to 100": 48, "100 to 200": 15, "200 to 300": 16, "300 to 400": 10, "400 to 500": 5, "500 to 600": 4, "over 600": 3}, "percent_of_heat_by_branch": {"1": 14, "2": 21, "3": 14, "4": 7, "5": 7, "6": 10, "7 to 21": 28}, "modes_that_carry_the_most_heat": [{"branch": 2, "at": "q = (1/11, 0, 0)", "equivalent_wavevectors": 4, "frequency_cm-1": 22, "speed_km_per_s": 3.4, "lifetime_ps": 61, "percent_of_heat": 4.6}, {"branch": 3, "at": "q = (1/11, 0, 0)", "equivalent_wavevectors": 4, "frequency_cm-1": 45, "speed_km_per_s": 6.6, "lifetime_ps": 16, "percent_of_heat": 4.6}, {"branch": 2, "at": "q = (1/11, 0, 1/7)", "equivalent_wavevectors": 8, "frequency_cm-1": 34, "speed_km_per_s": 3.4, "lifetime_ps": 18, "percent_of_heat": 2.4}, {"branch": 3, "at": "q = (0, 0, 1/7)", "equivalent_wavevectors": 2, "frequency_cm-1": 44, "speed_km_per_s": 5.8, "lifetime_ps": 17, "percent_of_heat": 2.0}, {"branch": 1, "at": "q = (1/11, 1/11, 1/7)", "equivalent_wavevectors": 8, "frequency_cm-1": 35, "speed_km_per_s": 2.9, "lifetime_ps": 22, "percent_of_heat": 1.8}, {"branch": 3, "at": "q = (1/11, 0, 1/7)", "equivalent_wavevectors": 8, "frequency_cm-1": 59, "speed_km_per_s": 5.1, "lifetime_ps": 5.5, "percent_of_heat": 1.7}, {"branch": 1, "at": "q = (1/11, 0, 0)", "equivalent_wavevectors": 4, "frequency_cm-1": 20, "speed_km_per_s": 3.0, "lifetime_ps": 30, "percent_of_heat": 1.7}, {"branch": 1, "at": "q = (1/11, 0, 1/7)", "equivalent_wavevectors": 8, "frequency_cm-1": 29, "speed_km_per_s": 2.5, "lifetime_ps": 22, "percent_of_heat": 1.6}], "heat_capacity_weighted_anharmonic_linewidth_percent_of_frequency": 3.8, "cubic_forces_at_classical_thermal_displacements_percent_of_harmonic": 19, "four_phonon_percent_of_heat_carrying_phonons_scattering": 16, "tunnelling_percent_of_conductivity": 14}, "ground_state": {"method": "r²SCAN", "program": "dft", "energy_above_hull_meV_per_atom": 40, "magnetic_order": "none"}, "notes_on_the_results": {"notes": ["The conductivity would be 17% higher without four-phonon scattering, and 1% lower in the relaxation-time approximation.", "Our own correction for the longest sound waves, which phono3py's mesh samples poorly, gives 8% of the conductivity.", "The grains' walls are taken to scatter every phonon. The conductivity in grains includes 0.59 W/(m K) of tunnelling, which was calculated again with the walls' scattering added to the modes' widths. The values by axis within one grain include tunnelling.", "Tunnelling isn't calculated again for the mean values without four-phonon scattering and with one isotope of each element, but is held at 0.59 W/(m K).", "By the fitted force constants, the lowest optical mode at Γ is 115 cm⁻¹, moving the atoms mostly along c, with 49% of its kinetic energy on Ag, 32% on O and 15% on Si; and the lowest mode of the waves that double the cell, at q = (1/2, 0, 1/2), is 61 cm⁻¹, moving the atoms mostly along c, with 75% of its kinetic energy on Ag and 18% on O. A mode can be low because its atoms are heavy, so these shares needn't show which atom is held most loosely.", "A separate calculation of its harmonic spectrum, by frozen waves, found no imaginary mode at its own wavevectors."]}, "run_times": {"this_property": ["Drawing of randomly displaced supercells: 1 s on 4 vCPUs (Intel Xeon).", "r²SCAN single point, 210 runs: from 4 s (21 atoms, 12 k-points) to 23 s (35 atoms, 16 k-points) on 4 vCPUs (Intel Xeon), summing to 29 min.", "r²SCAN DFPT permittivity and Born charges with their ground state (7 atoms, 5×5×5 k-mesh, further k-points of its own for the field's response): 17 s on 4 vCPUs (Intel Xeon).", "phono3py and FourPhonon, phonon Boltzmann transport with three-phonon scattering and randomly sampled four-phonon processes, after a fit of force constants to given forces (7 atoms, 1,694 three-phonon q-points): 5.3 min on 16 vCPUs (AMD EPYC).", "Together these used 3.4 vCPU-hours."]}}